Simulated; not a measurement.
{"formula": "Tl2HgReCl8", "space_group": "P-1", "property": "refractive index and optical absorption", "method": {"name": "r²SCAN+rVV10 by independent particles, moved to HSE06's gap, without excitons, local fields, phonons or spin–orbit coupling", "program": "dft", "known_error": "We have no test on magnets, and in our tests on 54 other crystals with direct gaps over 1.2 eV, it missed the refractive index measured below the gap by 3% on average."}, "notes": ["Spin–orbit coupling, which is left out, may change the gap and this spectrum.", "The onsets share the error of HSE06's gap. In our one test on a magnet of a 4d or 5d metal HSE06's gap was about 2 eV wider than the measured one, and in 44 magnetic insulators of 3d metals it missed by 0.7 eV on average.", "The remaining notes are on the crystal's structure and ground state.", "Without a U, the gap in r²SCAN+rVV10 of a compound with moments on an open d shell can be several times too narrow.", "With spin–orbit coupling a gap in r²SCAN+rVV10 is usually too narrow, so it needn't be nearer the real one than the gap without.", "The magnetic orders were compared without spin–orbit coupling, which is strong on Re, and can change which is lowest.", "r²SCAN+rVV10 can choose the wrong magnetic order, or give one to a crystal that really has none."], "values": {"refractive_index_at_long_wavelengths": 1.99, "electronic_permittivity": 3.94, "refractive_index_at_589_nm": 2.06, "refractive_index_at_589_nm_by_polarisation": {"at 29° from a": 2.01, "at 12° from c": 2.04, "nearly perpendicular to the ac plane": 2.12}, "birefringence_at_long_wavelengths": 0.106, "birefringence_at_589_nm": 0.117, "abbe_number": 15, "onset_of_direct_absorption_at_1_per_μm_eV": 2.95, "onset_above_band_gap_eV": 0.17, "onset_of_direct_absorption_at_10_per_μm_eV": 3.93, "direct_absorption_at_589_nm_per_μm": 0, "efficiency_of_an_ideal_solar_cell_0.5_μm_thick_by_direct_absorption_percent": 3.7}, "structure": {"cell": {"a": 6.607, "b": 6.848, "c": 8.934, "alpha": 74.37, "beta": 71.22, "gamma": 64.26}, "sites": [["Tl", "2i", 0.3782, 0.3944, 0.3137], ["Hg", "1a", 0, 0, 0], ["Re", "1b", 0, 0, 0.5], ["Cl", "2i", 0.148, 0.6285, 0.6147], ["Cl", "2i", 0.1849, 0.6284, 0.9999], ["Cl", "2i", 0.2089, 0.0831, 0.6279], ["Cl", "2i", 0.3105, 0.9326, 0.2697]], "relaxed_in": "r²SCAN+rVV10", "starting_structure": "a calculated one from the Alexandria database"}, "ground_state": {"method": "r²SCAN+rVV10", "program": "dft", "energy_above_hull_meV_per_atom": 41, "magnetic_order": "antiferromagnetic"}, "notes_on_the_results": {"notes": ["Every transition is moved up by 0.98 eV, which makes the least direct gap 2.85 eV, as in HSE06. The band gap in HSE06 is 2.78 eV, and without phonons nothing is absorbed between the two.", "The transition across r²SCAN+rVV10's least direct gap is forbidden or nearly so: its Kane energy 2|p|²/m is under 0.01 eV. The first transition at that point whose mean Kane energy is 1 eV or more lies 2.80 eV higher.", "Some polarisation reaches 1 per μm at 2.86 eV, and at 2.96 eV all of them do, a spread of 0.10 eV. The first polarisation lies at 27° from c and the last at 37° from c, 44° apart. In between, the strongest absorption falls back to 0.92 per μm, at 2.92 eV.", "Up to 10 eV, the mean ε₂, smoothed by 0.1 eV, has peaks of 0.73 at 3.1 eV, 1.3 at 4.1 eV, 2.4 at 4.8 eV and 8.5 at 7.7 eV.", "Sunlight (AM1.5G) offers 3.3 mA/cm² above the band gap of 2.78 eV, of which a film 500 nm thick on a mirror, with no reflection at its front, absorbs 1.6 by direct transitions. With only the radiative loss of a perfect absorber with that gap, a film's efficiency would be 3.7%.", "In a magnet one shift for all transitions is crude, and those within an ion's own shell, which colour many such crystals, are missing. With Tl, spin–orbit coupling could lower the edge by anything from almost nothing to about 1.2 eV, and no value from this spectrum is corrected for that. If p, d or f levels of Tl, Hg and Re form a band edge, spin–orbit coupling mixes them, which can brighten a weak or forbidden transition, though not one that parity forbids, and can shrink the spread between polarisations."]}, "run_times": {"this_property": ["HSE06 single point with band energies (24 atoms, 18 k-points, bands at 6 k-points, spin-polarised): 86 s on 32 vCPUs (AMD EPYC).", "r²SCAN+rVV10 single point with independent-particle optics (24 atoms, 72 k-points, 36-point k-mesh for the optics, 248 bands, k·p interpolation between the k-points, spin-polarised): 2.6 min on 16 vCPUs (Intel Xeon).", "r²SCAN+rVV10 single point with independent-particle optics (24 atoms, 72 k-points, 1 k-point for the optics, 54 empty bands, spin-polarised): 61 s on 16 vCPUs (AMD EPYC).", "Together these used 1.7 vCPU-hours."]}}